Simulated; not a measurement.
{"series": "Cu (in place of Al) paired with another guest in Al", "what_changes": "the other guest", "about": "These values are gathered from the members' own records, and the series may have further members that aren't given here. A pair of members is compared in the methods that have both. The methods disagree on it if two put it in opposite orders, each by more than any stated margin, and it's otherwise too close to tell if one is within that margin. Signs are counted likewise. A percentage is null where the mean size is within the margin. Agreement between methods doesn't show that they're right.", "quantities": [{"quantity": "the greatest binding energy among the forms calculated, positive where the two attract, in eV", "methods_and_checks": ["Plane-wave PAW DFT in VASP 6.6.1, at 0 K and with no zero-point energy, in one periodic supercell of the ideal crystal. The learned potential PET-MAD proposed starts, and r²SCAN relaxed them. PBEsol and RPBE are single points on those structures, scaled to each one's own volume, and might themselves prefer others. r²SCAN is corrected to a denser k-mesh, on which the other two ran self-consistently. All three share r²SCAN's correction for elastic images. Against five measured pairs of substitutional metals in Cu and Ag, r²SCAN's mean error is 0.03 eV (29%), and it missed our mark on their differences, so close members may be out of order. It binds six measured pairs with interstitial guests in Nb and Ta 8 to 80% too weakly, which met our mark for two interstitials, and missed it for an interstitial with a substitutional guest. Compounds haven't been checked. In three tests in Al and Cu, a larger cell moved r²SCAN's values by 0.001 to 0.08 eV (2 to 60%)."], "members": [{"member": "B (between the sites)", "note": "r²SCAN's are 3.59 Å apart. Its own record lists doubts.", "r²SCAN": 0.059, "PBEsol": 0.046, "RPBE": 0.042}, {"member": "Cu (in place of Al)", "note": "r²SCAN's are 2.89 Å apart. Its own record lists doubts.", "r²SCAN": 0.049, "PBEsol": 0.048, "RPBE": 0.044}, {"member": "F (off-centre in a vacancy of Al)", "note": "r²SCAN's are 2.40 Å apart. Its own record lists doubts.", "r²SCAN": 0.113, "PBEsol": 0.053, "RPBE": 0.08}, {"member": "H (between the sites)", "note": "r²SCAN's are 1.80 Å apart.", "r²SCAN": 0.07, "PBEsol": 0.07, "RPBE": 0.04}, {"member": "N (between the sites)", "note": "r²SCAN's are 3.38 Å apart. Its own record lists doubts.", "r²SCAN": 0.023, "PBEsol": 0.012, "RPBE": 0.006}, {"member": "O (between the sites)", "note": "r²SCAN's are 3.33 Å apart. Its own record lists doubts.", "r²SCAN": 0.029, "PBEsol": 0.02, "RPBE": 0.012}, {"member": "S (off-centre in a vacancy of Al)", "note": "r²SCAN's are 2.34 Å apart. Its own record lists doubts.", "r²SCAN": 0.121, "PBEsol": 0.088, "RPBE": 0.052}, {"member": "Ti (in place of Al)", "note": "r²SCAN's are 4.85 Å apart. Its own record lists doubts.", "r²SCAN": 0.033, "PBEsol": 0.034, "RPBE": 0.029}], "agreement": {"margin": 0.02, "all methods": {"on_each_member's_sign": {"agree": 6, "disagree": 0, "too_close_to_tell": 2}, "on_each_pair's_order": {"agree": 10, "disagree": 1, "too_close_to_tell": 17}}, "PBEsol against r²SCAN": {"on_each_member's_sign": {"agree": 6, "disagree": 0, "too_close_to_tell": 2}, "on_each_pair's_order": {"agree": 14, "disagree": 0, "too_close_to_tell": 14}, "mean_difference": -0.0158, "mean_absolute_difference_as_percent_of_the_mean_size": 25.8, "mean_absolute_difference_in_changes_between_members_as_percent_of_their_mean_size": 51.3}, "RPBE against r²SCAN": {"on_each_member's_sign": {"agree": 6, "disagree": 0, "too_close_to_tell": 2}, "on_each_pair's_order": {"agree": 14, "disagree": 0, "too_close_to_tell": 14}, "mean_difference": -0.024, "mean_absolute_difference_as_percent_of_the_mean_size": 38.6, "mean_absolute_difference_in_changes_between_members_as_percent_of_their_mean_size": 51.7}}}, {"quantity": "the binding energy of the closest form calculated (r²SCAN's lowest of any within 0.15 Å of the least distance), positive where the two attract, in eV", "methods_and_checks": ["Plane-wave PAW DFT in VASP 6.6.1, at 0 K and with no zero-point energy, in one periodic supercell of the ideal crystal. The learned potential PET-MAD proposed starts, and r²SCAN relaxed them. PBEsol and RPBE are single points on those structures, scaled to each one's own volume, and might themselves prefer others. r²SCAN is corrected to a denser k-mesh, on which the other two ran self-consistently. All three share r²SCAN's correction for elastic images. Against five measured pairs of substitutional metals in Cu and Ag, r²SCAN's mean error is 0.03 eV (29%), and it missed our mark on their differences, so close members may be out of order. It binds six measured pairs with interstitial guests in Nb and Ta 8 to 80% too weakly, which met our mark for two interstitials, and missed it for an interstitial with a substitutional guest. Compounds haven't been checked. In three tests in Al and Cu, a larger cell moved r²SCAN's values by 0.001 to 0.08 eV (2 to 60%)."], "members": [{"member": "B (between the sites)", "note": "r²SCAN's are 2.11 Å apart. Its own record lists doubts.", "r²SCAN": 0.033, "PBEsol": 0.023, "RPBE": -0.035}, {"member": "Cu (in place of Al)", "note": "r²SCAN's are 2.89 Å apart. Its own record lists doubts.", "r²SCAN": 0.049, "PBEsol": 0.048, "RPBE": 0.044}, {"member": "F (off-centre in a vacancy of Al)", "note": "r²SCAN's are 2.40 Å apart. Its own record lists doubts.", "r²SCAN": 0.113, "PBEsol": 0.053, "RPBE": 0.08}, {"member": "H (between the sites)", "note": "r²SCAN's are 1.80 Å apart.", "r²SCAN": 0.07, "PBEsol": 0.07, "RPBE": 0.04}, {"member": "N (between the sites)", "note": "r²SCAN's are 2.00 Å apart. Its own record lists doubts.", "r²SCAN": -0.576, "PBEsol": -0.523, "RPBE": -0.564}, {"member": "O (between the sites)", "note": "r²SCAN's are 2.17 Å apart. Its own record lists doubts.", "r²SCAN": -0.288, "PBEsol": -0.299, "RPBE": -0.278}, {"member": "S (off-centre in a vacancy of Al)", "note": "r²SCAN's are 2.34 Å apart. Its own record lists doubts.", "r²SCAN": 0.121, "PBEsol": 0.088, "RPBE": 0.052}, {"member": "Ti (in place of Al)", "note": "r²SCAN's are 2.91 Å apart. Its own record lists doubts.", "r²SCAN": -0.053, "PBEsol": -0.051, "RPBE": -0.058}], "agreement": {"margin": 0.02, "all methods": {"on_each_member's_sign": {"agree": 7, "disagree": 1}, "on_each_pair's_order": {"agree": 21, "disagree": 1, "too_close_to_tell": 6}}, "PBEsol against r²SCAN": {"on_each_member's_sign": {"agree": 8, "disagree": 0}, "on_each_pair's_order": {"agree": 23, "disagree": 0, "too_close_to_tell": 5}, "mean_difference": -0.0075, "mean_absolute_difference_as_percent_of_the_mean_size": 13.0, "mean_absolute_difference_in_changes_between_members_as_percent_of_their_mean_size": 13.9}, "RPBE against r²SCAN": {"on_each_member's_sign": {"agree": 7, "disagree": 1}, "on_each_pair's_order": {"agree": 23, "disagree": 0, "too_close_to_tell": 5}, "mean_difference": -0.0235, "mean_absolute_difference_as_percent_of_the_mean_size": 17.8, "mean_absolute_difference_in_changes_between_members_as_percent_of_their_mean_size": 14.7}}}]}